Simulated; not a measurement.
{"material": "amorphous Hf₀.₆La₀.₄O₁.₈ on Si", "family": "amorphous insulators on silicon, germanium and other cubic channels", "design": {"channel": "Si", "host": "Hf", "guest": "La", "share": 0.4, "nitrogen": 0}, "what": "one periodic stack of amorphous Hf₀.₆La₀.₄O₁.₈ and Si(001), with two interfaces", "formula": "Hf24La16O88Si88", "method": "A stack is periodic, with two abrupt interfaces on Si(001), and has no native oxide, interlayer, hydrogen or fixed charge. The insulator has just enough extra anions to take the electrons of the faces' cut bonds. The insulator was melted and quenched between the faces by the learned potential PET-MAD, with every mass set to 25 u, under restraints that keep the channel whole, its back bonds free of anions, the anions apart and the film unpolarised. Then r²SCAN relaxed it for up to about eight steps at one k-point, with the channel's inner planes held, and lined up the two sides by the potentials at their atoms. The insulator's edges are medians over 6 cells of the glass alone, which PET-MAD quenched and r²SCAN relaxed. They are from PBE0 with 1/ε∞ of exact exchange, in one snapshot of PET-MAD's zero-point and 300 K vibrations. The channel's edges are HSE06's at r²SCAN's lattice, with the valence edge raised as spin–orbit coupling raises r²SCAN's. The code is our DFT code, but for the channel's lattice and spin–orbit shift and the glass's ε∞, which are VASP's.", "check_against_measurements": {"summary": "This method failed its check, against internal photoemission from one group on 12 channels and photoemission from seven groups on silicon. Between channels, a change in the insulator's conduction edge over the channel's valence edge was 0.68 eV off (root mean square), where 0.5 was allowed and predicting no change gives 0.70. A change of insulator was 0.69 eV off for electrons, against 0.64, and 0.87 for holes, against 0.92. Without silica, both were about twice as far off as predicting no change. Against internal photoemission, the conduction edges of insulators other than silica lay 0.5 eV too low on silicon, on average, and 0.5 eV too high on germanium. Barriers for holes were 0.7 eV too high on average, and Al₂O₃'s and HfO₂'s on silicon 0.9 to 2.3 eV too high. Nine of the alloy channels weren't compared, SiGe among them. The channel's gap, which the barrier for electrons subtracts, is unchecked, as are the density, the permittivity and the bonds.", "properties": {}}, "caveats": ["The potential feels no long-range field, and it sets where the ions near the interface end up, and so the interface's dipole. Melting eight pairs again in r²SCAN moved their mean barriers by up to 0.7 eV, and the standard errors leave that out.", "A stack has a gap if r²SCAN gives it over 0.3 eV at its one k-point. The others are averaged in, and the mean is unsound if they are the majority.", "By our own rule, a cell is partly crystallised if its cations' strongest Bragg peak is over half a perfect crystal's. Glassy ones have 0.15 to 0.4 of it, and some lie between.", "The hybrid's gaps of these glasses can miss those of real films by about 2 eV either way. Silica's is 9.9 eV against a measured 8.9 (Afanas'ev and Stesmans, 2000)."], "against_photoemission": "This very pair wasn't compared. In the check's HfO₂ on Si, the insulator's conduction edge over the channel's valence edge is 0.65 eV below the median of 3 series of measurements (whose values span 0.1 eV), and the barrier for holes is 1.12 eV above the median of 6 series of measurements (whose values span 0.6 eV). In the check's Hf₀.₇Si₀.₃O₂ on Si, the insulator's conduction edge over the channel's valence edge is 0.37 eV below the median of 2 series of measurements (whose values span 0.5 eV), and the barrier for holes is 1.20 eV above the median of 2 series of measurements (whose values span 0.6 eV). In the check's Hf₀.₉Si₀.₁O₂ on Si, the insulator's conduction edge over the channel's valence edge is 0.25 eV below one group's measured value, and the barrier for holes is 0.63 eV above one group's measured value. This design may miss by another amount.", "this_stack": {"electron_barrier_ev": 1.323, "hole_barrier_ev": 3.397, "r2scan_gap_at_one_k_point_ev": 1.081}, "mean_of_all_stacks": {"electron_barrier_ev": 1.727, "hole_barrier_ev": 2.992, "percent_with_a_gap": 100.0}, "partly_crystallised": false, "strongest_bragg_peak_of_the_cations": 0.331, "mean_atom_of_the_channel_faces": {"bonds_to_insulator_anions": 2.062, "bonds_to_insulator_cations": 0.0, "bonds_along_the_face": 0.0, "share_with_under_four_bonds": 0.0}, "largest_force_left_ev_angstrom": 0.103, "quench_ps": 13.8, "structure_from_learned_potential": {"lattice_angstrom": [[10.88, 0.0, 0.0], [0.0, 10.88, 0.0], [0.0, 0.0, 30.786]], "sites_fractional": [["Si", 0.0322, 0.0216, 0.4448], ["Si", 0.2494, 0.225, 0.4437], ["Si", 0.0251, 0.5192, 0.4428], ["Si", 0.2454, 0.7209, 0.4423], ["Si", 0.5244, 0.0216, 0.4427], ["Si", 0.727, 0.2395, 0.446], ["Si", 0.5207, 0.5213, 0.4401], ["Si", 0.7291, 0.7265, 0.4404], ["Si", 0.1347, 0.3736, 0.4005], ["Si", 0.3823, 0.1218, 0.3969], ["Si", 0.1325, 0.8726, 0.4012], ["Si", 0.3799, 0.6226, 0.3948], ["Si", 0.6279, 0.3757, 0.3974], ["Si", 0.8778, 0.1273, 0.4037], ["Si", 0.6282, 0.8762, 0.3986], ["Si", 0.8778, 0.6226, 0.3986], ["Si", 0.0004, 0.2516, 0.3563], ["Si", 0.2519, 0.9976, 0.3542], ["Si", 0.002, 0.7523, 0.3551], ["Si", 0.2516, 0.4976, 0.353], ["Si", 0.5013, 0.2528, 0.3532], ["Si", 0.7551, 0.003, 0.3555], ["Si", 0.5012, 0.7552, 0.3531], ["Si", 0.7537, 0.4991, 0.3534], ["Si", 0.125, 0.125, 0.3092], ["Si", 0.375, 0.375, 0.3092], ["Si", 0.125, 0.625, 0.3092], ["Si", 0.375, 0.875, 0.3092], ["Si", 0.625, 0.125, 0.3092], ["Si", 0.875, 0.375, 0.3092], ["Si", 0.625, 0.625, 0.3092], ["Si", 0.875, 0.875, 0.3092], ["Si", 0.0, 0.0, 0.265], ["Si", 0.25, 0.25, 0.265], ["Si", 0.0, 0.5, 0.265], ["Si", 0.25, 0.75, 0.265], ["Si", 0.5, 0.0, 0.265], ["Si", 0.75, 0.25, 0.265], ["Si", 0.5, 0.5, 0.265], ["Si", 0.75, 0.75, 0.265], ["Si", 0.125, 0.375, 0.2209], ["Si", 0.375, 0.125, 0.2209], ["Si", 0.125, 0.875, 0.2209], ["Si", 0.375, 0.625, 0.2209], ["Si", 0.625, 0.375, 0.2209], ["Si", 0.875, 0.125, 0.2209], ["Si", 0.625, 0.875, 0.2209], ["Si", 0.875, 0.625, 0.2209], ["Si", 0.0, 0.25, 0.1767], ["Si", 0.25, 0.0, 0.1767], ["Si", 0.0, 0.75, 0.1767], ["Si", 0.25, 0.5, 0.1767], ["Si", 0.5, 0.25, 0.1767], ["Si", 0.75, 0.0, 0.1767], ["Si", 0.5, 0.75, 0.1767], ["Si", 0.75, 0.5, 0.1767], ["Si", 0.125, 0.125, 0.1325], ["Si", 0.375, 0.375, 0.1325], ["Si", 0.125, 0.625, 0.1325], ["Si", 0.375, 0.875, 0.1325], ["Si", 0.625, 0.125, 0.1325], ["Si", 0.875, 0.375, 0.1325], ["Si", 0.625, 0.625, 0.1325], ["Si", 0.875, 0.875, 0.1325], ["Si", 0.0031, 0.9984, 0.0874], ["Si", 0.2477, 0.2502, 0.0875], ["Si", 0.9941, 0.5067, 0.0903], ["Si", 0.2555, 0.7462, 0.0857], ["Si", 0.4992, 0.0007, 0.0881], ["Si", 0.7458, 0.2548, 0.0881], ["Si", 0.4994, 0.5029, 0.0849], ["Si", 0.7535, 0.7469, 0.0868], ["Si", 0.1152, 0.38, 0.0475], ["Si", 0.3662, 0.1189, 0.0428], ["Si", 0.1263, 0.87, 0.0422], ["Si", 0.3819, 0.6255, 0.0352], ["Si", 0.6232, 0.3774, 0.04], ["Si", 0.8766, 0.1309, 0.0465], ["Si", 0.6317, 0.8797, 0.044], ["Si", 0.8666, 0.6118, 0.0424], ["Si", 0.9732, 0.2779, 0.0027], ["Si", 0.2645, 0.9778, 0.9952], ["Si", 0.0156, 0.7198, 0.0023], ["Si", 0.2206, 0.5054, 0.9992], ["Si", 0.5118, 0.2198, 0.0004], ["Si", 0.7418, 0.026, 0.0011], ["Si", 0.4956, 0.7904, 0.9942], ["Si", 0.7407, 0.4539, 0.9792], ["La", 0.1808, 0.406, 0.6301], ["O", 0.3639, 0.8936, 0.6785], ["O", 0.1327, 0.2982, 0.5692], ["Hf", 0.7278, 0.8524, 0.715], ["O", 0.1307, 0.5526, 0.5765], ["O", 0.0592, 0.3474, 0.6939], ["O", 0.7641, 0.6498, 0.7103], ["O", 0.0541, 0.0994, 0.6929], ["O", 0.5417, 0.2088, 0.6828], ["La", 0.9035, 0.8381, 0.5386], ["O", 0.6595, 0.392, 0.9393], ["O", 0.7855, 0.5151, 0.7972], ["La", 0.4411, 0.4258, 0.9149], ["La", 0.3723, 0.9273, 0.762], ["La", 0.5279, 0.2934, 0.5254], ["Hf", 0.4743, 0.3823, 0.7066], ["O", 0.7427, 0.8372, 0.8695], ["O", 0.7726, 0.2446, 0.7738], ["O", 0.459, 0.566, 0.7184], ["Hf", 0.6494, 0.3778, 0.8038], ["Hf", 0.4197, 0.7085, 0.677], ["O", 0.6289, 0.1248, 0.9896], ["La", 0.8612, 0.4238, 0.5501], ["O", 0.5501, 0.2014, 0.5964], ["O", 0.5496, 0.6077, 0.8869], ["O", 0.5483, 0.7787, 0.7225], ["O", 0.625, 0.6237, 0.4545], ["O", 0.6511, 0.4309, 0.7353], ["O", 0.3868, 0.4403, 0.5679], ["O", 0.7467, 0.5968, 0.9636], ["O", 0.5442, 0.7282, 0.5563], ["O", 0.0175, 0.9948, 0.5853], ["O", 0.9941, 0.6303, 0.6626], ["Hf", 0.3784, 0.2473, 0.8204], ["O", 0.9854, 0.7818, 0.9554], ["O", 0.322, 0.7424, 0.4871], ["O", 0.3681, 0.6592, 0.6156], ["O", 0.8417, 0.6189, 0.8786], ["O", 0.9926, 0.4608, 0.4898], ["Hf", 0.2059, 0.9988, 0.6745], ["O", 0.3052, 0.2558, 0.492], ["O", 0.2863, 0.0962, 0.6264], ["O", 0.5286, 0.4351, 0.6465], ["O", 0.5678, 0.7894, 0.948], ["O", 0.2181, 0.0137, 0.9459], ["O", 0.5306, 0.3155, 0.8532], ["O", 0.465, 0.9717, 0.4881], ["Hf", 0.9847, 1.0, 0.7446], ["O", 0.5899, 0.0493, 0.8675], ["La", 0.1595, 0.0916, 0.5472], ["Hf", 0.4177, 0.6643, 0.8409], ["O", 0.9958, 0.3676, 0.8017], ["Hf", 0.622, 0.619, 0.7522], ["O", 0.4865, 0.9493, 0.5863], ["O", 0.512, 0.2705, 0.7689], ["O", 0.2873, 0.1031, 0.7237], ["O", 0.711, 0.7812, 0.7816], ["O", 0.8138, 0.2479, 0.5922], ["La", 0.9084, 0.7665, 0.8205], ["O", 0.4572, 0.4629, 0.4826], ["O", 0.5384, 0.5419, 0.8049], ["O", 0.8452, 0.6529, 0.5788], ["La", 0.6823, 0.1943, 0.9118], ["La", 0.8828, 0.4352, 0.7233], ["O", 0.6116, 0.9704, 0.6598], ["O", 0.2974, 0.5271, 0.8565], ["Hf", 0.5151, 0.5581, 0.5912], ["O", 0.3813, 0.8861, 0.9814], ["O", 0.2429, 0.4277, 0.9534], ["Hf", 0.4722, 0.079, 0.6344], ["La", 0.1302, 0.6674, 0.9026], ["Hf", 0.9266, 0.1968, 0.8181], ["La", 0.227, 0.4585, 0.5181], ["O", 0.7908, 0.7881, 0.4818], ["O", 0.7997, 0.0163, 0.9521], ["O", 0.2551, 0.8848, 0.5571], ["O", 0.0676, 0.5804, 0.7494], ["O", 0.8137, 0.024, 0.7145], ["O", 0.1391, 0.1269, 0.4567], ["O", 0.7778, 0.2385, 0.6808], ["Hf", 0.4155, 0.8457, 0.5314], ["O", 0.0892, 0.8633, 0.6594], ["O", 0.7446, 0.3088, 0.4924], ["O", 0.6086, 0.0029, 0.7602], ["O", 0.3014, 0.3415, 0.6929], ["O", 0.0169, 0.1754, 0.8753], ["O", 0.7584, 0.9423, 0.5749], ["Hf", 0.82, 0.6415, 0.6427], ["O", 0.2548, 0.3489, 0.7826], ["O", 0.2976, 0.6769, 0.7891], ["O", 0.2411, 0.6735, 0.6862], ["O", 0.0624, 0.1468, 0.7766], ["Hf", 0.1296, 0.2938, 0.9111], ["O", 0.2881, 0.2716, 0.8785], ["La", 0.1689, 0.7386, 0.6051], ["O", 0.1367, 0.62, 0.4574], ["Hf", 0.1867, 0.5315, 0.7964], ["O", 0.7945, 0.8305, 0.6522], ["O", 0.6154, 0.1369, 0.459], ["O", 0.7969, 0.4604, 0.6442], ["Hf", 0.6791, 0.3167, 0.6308], ["O", 0.7932, 0.3153, 0.8529], ["O", 0.4902, 0.8429, 0.8263], ["Hf", 0.6937, 0.6931, 0.9107], ["La", 0.3949, 0.961, 0.893], ["O", 0.1248, 0.6184, 0.9844], ["O", 0.6463, 0.4355, 0.5693], ["O", 0.0328, 0.4358, 0.8976], ["Hf", 0.9078, 0.4703, 0.849], ["O", 0.8714, 0.0128, 0.8052], ["O", 0.0046, 0.9782, 0.4937], ["O", 0.922, 0.8222, 0.7391], ["O", 0.8682, 0.367, 0.9791], ["Hf", 0.6528, 0.931, 0.8221], ["Hf", 0.6748, 0.1554, 0.7277], ["Hf", 0.6342, 0.8494, 0.6065], ["O", 0.6016, 0.6804, 0.6379], ["Hf", 0.0796, 0.7291, 0.7101], ["O", 0.1492, 0.8982, 0.7409], ["Hf", 0.1708, 0.2487, 0.7311], ["La", 0.0018, 0.981, 0.924], ["O", 0.0523, 0.5982, 0.8344], ["La", 0.8731, 0.0637, 0.6314], ["O", 0.3555, 0.0701, 0.8217], ["O", 0.0469, 0.8438, 0.8711], ["O", 0.4681, 0.2351, 0.9497], ["O", 0.3217, 0.7673, 0.8859], ["O", 0.0519, 0.2124, 0.9633]]}, "structure_after_r2scan": {"lattice_angstrom": [[10.88, 0.0, 0.0], [0.0, 10.88, 0.0], [0.0, 0.0, 30.786]], "sites_fractional": [["Si", 0.0289, 0.0194, 0.4433], ["Si", 0.2453, 0.223, 0.4425], ["Si", 0.021, 0.5193, 0.4416], ["Si", 0.2408, 0.7206, 0.4409], ["Si", 0.5174, 0.0217, 0.4436], ["Si", 0.7229, 0.2379, 0.4459], ["Si", 0.5159, 0.5197, 0.44], ["Si", 0.7239, 0.7245, 0.4396], ["Si", 0.1312, 0.3732, 0.4002], ["Si", 0.3796, 0.1209, 0.3964], ["Si", 0.1293, 0.8718, 0.4001], ["Si", 0.3771, 0.6221, 0.3945], ["Si", 0.6245, 0.3742, 0.3977], ["Si", 0.8743, 0.1263, 0.4037], ["Si", 0.6233, 0.8763, 0.3993], ["Si", 0.8743, 0.6226, 0.3981], ["Si", 0.9987, 0.2497, 0.3559], ["Si", 0.2503, 0.9964, 0.3535], ["Si", 0.0001, 0.7505, 0.3544], ["Si", 0.2499, 0.4964, 0.3527], ["Si", 0.5002, 0.2513, 0.3529], ["Si", 0.752, 0.0014, 0.3555], ["Si", 0.4999, 0.7543, 0.353], ["Si", 0.7514, 0.4974, 0.3533], ["Si", 0.125, 0.125, 0.3092], ["Si", 0.375, 0.375, 0.3092], ["Si", 0.125, 0.625, 0.3092], ["Si", 0.375, 0.875, 0.3092], ["Si", 0.625, 0.125, 0.3092], ["Si", 0.875, 0.375, 0.3092], ["Si", 0.625, 0.625, 0.3092], ["Si", 0.875, 0.875, 0.3092], ["Si", 0.0, 0.0, 0.265], ["Si", 0.25, 0.25, 0.265], ["Si", 0.0, 0.5, 0.265], ["Si", 0.25, 0.75, 0.265], ["Si", 0.5, 0.0, 0.265], ["Si", 0.75, 0.25, 0.265], ["Si", 0.5, 0.5, 0.265], ["Si", 0.75, 0.75, 0.265], ["Si", 0.125, 0.375, 0.2209], ["Si", 0.375, 0.125, 0.2209], ["Si", 0.125, 0.875, 0.2209], ["Si", 0.375, 0.625, 0.2209], ["Si", 0.625, 0.375, 0.2209], ["Si", 0.875, 0.125, 0.2209], ["Si", 0.625, 0.875, 0.2209], ["Si", 0.875, 0.625, 0.2209], ["Si", 0.0, 0.25, 0.1767], ["Si", 0.25, 0.0, 0.1767], ["Si", 0.0, 0.75, 0.1767], ["Si", 0.25, 0.5, 0.1767], ["Si", 0.5, 0.25, 0.1767], ["Si", 0.75, 0.0, 0.1767], ["Si", 0.5, 0.75, 0.1767], ["Si", 0.75, 0.5, 0.1767], ["Si", 0.125, 0.125, 0.1325], ["Si", 0.375, 0.375, 0.1325], ["Si", 0.125, 0.625, 0.1325], ["Si", 0.375, 0.875, 0.1325], ["Si", 0.625, 0.125, 0.1325], ["Si", 0.875, 0.375, 0.1325], ["Si", 0.625, 0.625, 0.1325], ["Si", 0.875, 0.875, 0.1325], ["Si", 0.0012, 0.0001, 0.0884], ["Si", 0.2455, 0.2514, 0.0881], ["Si", 0.9927, 0.5087, 0.0905], ["Si", 0.2544, 0.747, 0.0861], ["Si", 0.4988, 0.0005, 0.0882], ["Si", 0.7436, 0.2559, 0.0884], ["Si", 0.498, 0.5034, 0.0853], ["Si", 0.7543, 0.7458, 0.0871], ["Si", 0.1113, 0.3789, 0.048], ["Si", 0.3613, 0.118, 0.0442], ["Si", 0.1205, 0.8695, 0.044], ["Si", 0.3787, 0.6248, 0.0354], ["Si", 0.6163, 0.3747, 0.0406], ["Si", 0.8739, 0.1301, 0.0471], ["Si", 0.6305, 0.8771, 0.0441], ["Si", 0.8602, 0.6065, 0.0421], ["Si", 0.9665, 0.2793, 0.0032], ["Si", 0.258, 0.9771, 0.9986], ["Si", 0.009, 0.7206, 0.0048], ["Si", 0.2141, 0.5067, 0.0003], ["Si", 0.5053, 0.2172, 0.0018], ["Si", 0.7371, 0.0267, 0.002], ["Si", 0.4898, 0.7911, 0.9953], ["Si", 0.7317, 0.4534, 0.9817], ["La", 0.1839, 0.3752, 0.6256], ["O", 0.3491, 0.898, 0.6772], ["O", 0.1208, 0.2855, 0.563], ["Hf", 0.7138, 0.854, 0.7166], ["O", 0.1218, 0.5318, 0.5792], ["O", 0.0503, 0.346, 0.6924], ["O", 0.7496, 0.653, 0.711], ["O", 0.0363, 0.0966, 0.6911], ["O", 0.5256, 0.2096, 0.6838], ["La", 0.8891, 0.8433, 0.5385], ["O", 0.6506, 0.3871, 0.9412], ["O", 0.7723, 0.5165, 0.7982], ["La", 0.4318, 0.4203, 0.916], ["La", 0.3509, 0.9291, 0.7626], ["La", 0.5238, 0.2926, 0.5241], ["Hf", 0.4649, 0.3839, 0.7071], ["O", 0.723, 0.8368, 0.8692], ["O", 0.7614, 0.2456, 0.7745], ["O", 0.4469, 0.5671, 0.7186], ["Hf", 0.639, 0.3783, 0.8044], ["Hf", 0.4027, 0.7093, 0.6785], ["O", 0.6248, 0.1254, 0.9911], ["La", 0.8582, 0.4242, 0.5499], ["O", 0.5377, 0.2046, 0.5967], ["O", 0.5317, 0.6058, 0.8882], ["O", 0.534, 0.7812, 0.7224], ["O", 0.6213, 0.6208, 0.4542], ["O", 0.6398, 0.4332, 0.736], ["O", 0.3752, 0.4341, 0.5682], ["O", 0.724, 0.5951, 0.9633], ["O", 0.5234, 0.7282, 0.5576], ["O", 0.0011, 0.0, 0.5846], ["O", 0.9741, 0.6326, 0.6664], ["Hf", 0.3665, 0.2475, 0.8211], ["O", 0.9782, 0.7834, 0.9577], ["O", 0.3154, 0.7461, 0.4858], ["O", 0.3536, 0.6487, 0.6191], ["O", 0.8268, 0.6222, 0.8799], ["O", 0.9866, 0.4637, 0.4892], ["Hf", 0.1895, 0.9993, 0.6728], ["O", 0.3035, 0.2541, 0.4905], ["O", 0.2685, 0.1095, 0.627], ["O", 0.5171, 0.4357, 0.6466], ["O", 0.5545, 0.7972, 0.9472], ["O", 0.2113, 0.0119, 0.9489], ["O", 0.5198, 0.314, 0.8536], ["O", 0.4543, 0.9758, 0.4893], ["Hf", 0.9692, 0.0049, 0.745], ["O", 0.5735, 0.0461, 0.8702], ["La", 0.1483, 0.0816, 0.5446], ["Hf", 0.3987, 0.6597, 0.8415], ["O", 0.9908, 0.3741, 0.8042], ["Hf", 0.6088, 0.6204, 0.7529], ["O", 0.4674, 0.9543, 0.5867], ["O", 0.5016, 0.2722, 0.769], ["O", 0.2698, 0.1029, 0.7227], ["O", 0.6944, 0.7822, 0.7826], ["O", 0.8043, 0.2508, 0.5926], ["La", 0.8929, 0.7744, 0.823], ["O", 0.4519, 0.4638, 0.4832], ["O", 0.5242, 0.542, 0.8055], ["O", 0.8555, 0.6544, 0.5802], ["La", 0.6746, 0.1934, 0.913], ["La", 0.8744, 0.4421, 0.7211], ["O", 0.5958, 0.9767, 0.6596], ["O", 0.2778, 0.5244, 0.8569], ["Hf", 0.5012, 0.5557, 0.5915], ["O", 0.375, 0.887, 0.984], ["O", 0.2333, 0.4337, 0.9531], ["Hf", 0.4568, 0.0843, 0.6349], ["La", 0.1143, 0.6656, 0.9045], ["Hf", 0.9176, 0.2011, 0.8187], ["La", 0.2178, 0.4507, 0.5164], ["O", 0.7826, 0.7835, 0.4821], ["O", 0.7935, 0.0192, 0.9525], ["O", 0.2389, 0.8719, 0.5593], ["O", 0.051, 0.581, 0.7504], ["O", 0.7981, 0.0261, 0.7156], ["O", 0.1355, 0.1245, 0.4562], ["O", 0.7614, 0.2385, 0.6807], ["Hf", 0.401, 0.8466, 0.5319], ["O", 0.0751, 0.8602, 0.6588], ["O", 0.741, 0.3075, 0.4925], ["O", 0.5945, 0.0044, 0.7614], ["O", 0.2931, 0.3426, 0.6937], ["O", 0.0065, 0.178, 0.8761], ["O", 0.7395, 0.9411, 0.5755], ["Hf", 0.804, 0.6461, 0.6423], ["O", 0.2428, 0.3482, 0.7829], ["O", 0.2791, 0.6736, 0.7899], ["O", 0.2272, 0.6823, 0.6899], ["O", 0.0478, 0.1548, 0.7747], ["Hf", 0.1176, 0.2984, 0.9111], ["O", 0.2762, 0.2723, 0.8787], ["La", 0.1502, 0.7217, 0.6077], ["O", 0.1335, 0.6187, 0.4566], ["Hf", 0.1665, 0.5276, 0.7982], ["O", 0.7772, 0.8343, 0.6531], ["O", 0.6112, 0.1358, 0.4598], ["O", 0.7835, 0.4643, 0.6457], ["Hf", 0.6696, 0.3202, 0.6303], ["O", 0.7825, 0.3161, 0.8536], ["O", 0.4695, 0.8394, 0.827], ["Hf", 0.6761, 0.692, 0.9111], ["La", 0.3844, 0.9531, 0.8978], ["O", 0.1192, 0.6206, 0.9863], ["O", 0.6383, 0.4394, 0.5696], ["O", 0.0191, 0.4403, 0.8989], ["Hf", 0.8932, 0.4746, 0.8503], ["O", 0.8664, 0.0179, 0.8059], ["O", 0.0014, 0.9727, 0.4922], ["O", 0.9066, 0.8257, 0.7407], ["O", 0.8598, 0.3645, 0.979], ["Hf", 0.6281, 0.9288, 0.8233], ["Hf", 0.6599, 0.158, 0.7289], ["Hf", 0.6148, 0.8543, 0.6079], ["O", 0.5945, 0.6797, 0.6363], ["Hf", 0.0622, 0.7317, 0.7123], ["O", 0.1325, 0.9018, 0.7411], ["Hf", 0.1612, 0.2521, 0.7308], ["La", 0.9965, 0.9837, 0.9265], ["O", 0.0345, 0.6038, 0.8354], ["La", 0.8576, 0.0643, 0.6322], ["O", 0.3437, 0.0714, 0.8208], ["O", 0.0339, 0.847, 0.8732], ["O", 0.46, 0.2296, 0.9509], ["O", 0.3079, 0.7617, 0.8882], ["O", 0.0463, 0.2151, 0.9635]]}, "definitions": "The barrier for holes is the channel's valence edge less the insulator's, and that for electrons is the insulator's conduction edge less the channel's. By our own rule, the glass's valence edge passes over one filled level for every 20 anions, which in oxides usually puts it 0.2 to 0.7 eV under the highest, and with nitrogen can put it further. Its conduction edge passes over up to as many empty levels that are spread over fewer than ten atoms.", "run_times": ["r²SCAN and HSE06 on the channel's crystal in our DFT code (8 atoms): 26 s on 16 vCPUs (Intel Xeon).", "melt, quench and vibrations of the glass with PET-MAD, 6 runs (98 atoms): 1,473 to 1,861 s each on 4 vCPUs (AMD EPYC).", "r²SCAN relaxation of the glass in our DFT code, 6 runs (98 atoms): 194 to 507 s each on 16 vCPUs (AMD EPYC, Intel Xeon).", "levels of the glass in our DFT code, once with HSE06 and twice with dielectric-dependent PBE0, 6 runs (98 atoms): 481 to 1,260 s each on 16 vCPUs (AMD EPYC, Intel Xeon).", "melt and quench of the insulator on the channel with PET-MAD, 10 runs (216 atoms): 485 to 1,063 s each on 16 vCPUs (AMD EPYC, Intel Xeon).", "r²SCAN relaxation of the stack in our DFT code, 10 runs (216 atoms): 216 to 613 s each on 16 vCPUs (Intel Xeon)."]}